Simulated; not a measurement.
{"formula": "Ta2O5", "space_group": "C2/c", "property": "lattice thermal conductivity", "of": {"temperature_K": 300}, "method": {"name": "the phonons' Boltzmann equation with three-phonon, four-phonon and isotope scattering, and wave-like tunnelling between branches, on forces from r²SCAN", "program": "The DFT code, phono3py 4.13 and FourPhonon 1.3, with our own scripts for the force constants", "known_error": "In our test of r²SCAN near 300 K on 44 crystals that are bonded in three dimensions, it lay typically 13% above single crystals' measured values and 50% above polycrystals', and one in ten was off by a factor of 2."}, "notes": ["The conductivity is a mean over directions, for the perfect lattice as it is at 0 K, whether or not that survives to this temperature.", "The force constants were fitted to the forces in 100 randomly displaced supercells, with Born charges found by perturbation theory with r²SCAN.", "The strongest bonds set the cubic forces' share, which says little of a loosely held atom.", "The carriers' medians are weighted by the heat that each mode carries, and that of the free path needn't be the product of the other two. These medians follow whichever modes still carry the heat, so more scattering can raise them.", "Branches are counted from the lowest at each wavevector.", "The phonons' mesh has 594 wavevectors, and a listed mode's share of the heat is that of all its equivalent wavevectors together. The modes nearest Γ also stand for the longer waves that the mesh misses, so their shares, and those of the lowest frequencies, depend on the mesh.", "Tunnelling between branches is in the conductivity, and is left out of the shares of the heat and of the medians. Tunnelling isn't calculated again for any figure in grains, with one isotope or without four-phonon scattering.", "The grains' walls are taken to scatter every phonon.", "Wavevectors q are in the reciprocal axes of the conventional cell.", "The values leave out spin–orbit coupling.", "The remaining notes are on the crystal's structure and ground state.", "In a wide-gap oxide of Ti, V, Nb, Ta, Mo or W, the gap in r²SCAN is typically 0 to 15% below the measured edge of absorption, by our tests."], "structure": {"cell": {"a": 12.82, "b": 4.867, "c": 5.534, "beta": 103.83}, "sites": [["Ta", "8f", 0.1402, 0.2463, 0.2654], ["O", "4e", 0, 0.1031, 0.25], ["O", "8f", 0.1102, 0.4453, 0.9751], ["O", "8f", 0.2049, 0.0706, 0.6275]], "relaxed_in": "r²SCAN", "starting_structure": "a calculated one from the Open Quantum Materials Database"}, "values": {"conductivity_W_per_m_K": 9.1, "conductivity_by_axis_W_per_m_K": {"a": 7.0, "b": 9.8, "c": 11}, "principal_conductivities_W_per_m_K": [6.3, 9.8, 11], "isotopically_pure_conductivity_W_per_m_K": 9.1, "conductivity_in_100_nm_grains_W_per_m_K": 5.8, "lattice_thermal_diffusivity_mm2_per_s": 3.5, "isochoric_heat_capacity_MJ_per_m3_K": 2.58, "heat_carriers": {"median_free_path_nm": 45, "median_speed_km_per_s": 2.6, "median_lifetime_ps": 15, "percent_of_heat_capacity_that_carries_half_the_heat": 1.1}, "frequency_below_which_heat_is_carried_cm-1": {"50%": 60, "90%": 223}, "percent_of_heat_by_frequency_cm-1": {"0 to 50": 39, "50 to 100": 31, "100 to 150": 16, "150 to 200": 4, "200 to 250": 2, "250 to 300": 2, "300 to 350": 2, "over 350": 5}, "percent_of_heat_by_branch": {"1": 25, "2": 22, "3": 23, "4": 5, "5": 6, "6": 5, "7 to 42": 15}, "modes_that_carry_the_most_heat": [{"branch": 3, "at": "q = (0, 1/11, 0)", "equivalent_wavevectors": 2, "frequency_cm-1": 32, "speed_km_per_s": 5.0, "lifetime_ps": 87, "percent_of_heat": 3.0}, {"branch": 3, "at": "q = (0, 0, 1/9)", "equivalent_wavevectors": 2, "frequency_cm-1": 34, "speed_km_per_s": 5.1, "lifetime_ps": 64, "percent_of_heat": 2.7}, {"branch": 1, "at": "q = (0, 1/11, 0)", "equivalent_wavevectors": 2, "frequency_cm-1": 16, "speed_km_per_s": 2.6, "lifetime_ps": 240, "percent_of_heat": 2.4}, {"branch": 2, "at": "q = (1/3, 1/11, 0)", "equivalent_wavevectors": 4, "frequency_cm-1": 34, "speed_km_per_s": 3.6, "lifetime_ps": 52, "percent_of_heat": 2.2}, {"branch": 3, "at": "q = (1/3, 0, −1/9)", "equivalent_wavevectors": 2, "frequency_cm-1": 58, "speed_km_per_s": 5.6, "lifetime_ps": 34, "percent_of_heat": 2.1}, {"branch": 1, "at": "q = (0, 1/11, 1/9)", "equivalent_wavevectors": 4, "frequency_cm-1": 23, "speed_km_per_s": 2.7, "lifetime_ps": 96, "percent_of_heat": 2.0}, {"branch": 2, "at": "q = (0, 1/11, 1/9)", "equivalent_wavevectors": 4, "frequency_cm-1": 24, "speed_km_per_s": 2.6, "lifetime_ps": 100, "percent_of_heat": 1.9}, {"branch": 2, "at": "q = (1/3, 0, 0)", "equivalent_wavevectors": 2, "frequency_cm-1": 22, "speed_km_per_s": 2.3, "lifetime_ps": 160, "percent_of_heat": 1.8}], "heat_capacity_weighted_anharmonic_linewidth_percent_of_frequency": 1.7, "cubic_forces_at_classical_thermal_displacements_percent_of_harmonic": 14, "four_phonon_percent_of_heat_carrying_phonons_scattering": 5, "tunnelling_percent_of_conductivity": 5}, "measured": ["Measured on Ta2O5 (phase not stated): thermal conductivity 0.12 W/(m K) (cross-plane, 0.5-2.0 um sputtered film on silicon).", "Measured on Ta2O5 (phase not stated): thermal conductivity 0.2 W/(m K) (thin film coating, photothermal displacement)."], "ground_state": {"method": "r²SCAN", "program": "dft", "energy_above_hull_meV_per_atom": 0, "magnetic_order": "none"}, "notes_on_the_results": {"notes": ["The direction of the lowest principal value lies 9° from the normal to b and c.", "The conductivity would be 5% higher without four-phonon scattering, and unchanged in the relaxation-time approximation.", "Our own correction for the longest sound waves, which phono3py's mesh samples poorly, gives 13% of the conductivity.", "A separate calculation of its harmonic spectrum, by frozen waves, found no imaginary mode at its own wavevectors."]}, "run_times": {"this_property": ["Drawing of randomly displaced supercells: 1 s on 4 vCPUs (AMD EPYC).", "r²SCAN single point, 56 runs: from 6 s (56 atoms, 2×2×2 k-mesh) to 42 s (70 atoms, 12 k-points) on 16 vCPUs, summing to 18 min.", "r²SCAN single point, 48 runs: from 9 s (42 atoms, 2×2×2 k-mesh) to 94 s (70 atoms, 4 k-points) on 4 vCPUs, summing to 18 min.", "r²SCAN DFPT permittivity and Born charges with their ground state (14 atoms, 60 k-points, 96-point k-mesh for the field's response in a reduced basis): 99 s on 16 vCPUs (Intel Xeon).", "phono3py and FourPhonon, phonon Boltzmann transport with three-phonon scattering and randomly sampled four-phonon processes, after a fit of force constants to given forces (14 atoms, 594 three-phonon q-points): 6.2 min on 16 vCPUs (AMD EPYC).", "Together these used 8.1 vCPU-hours."]}}